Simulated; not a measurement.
{"material": "amorphous SiO₂/largely crystalline HfO₂ with an oxide layer of 50% Dy and 50% Pr", "family": "dipole layers between amorphous silica and largely crystalline hafnia", "design": {"dopant": "Pr", "codopant": "Dy", "share": 50}, "added_cations_1e14_per_cm2": {"Dy": 3.63, "Pr": 3.63}, "method": "Learned potentials made this structure. NEP89 quenched the two films, and PET-MAD relaxed them, and then, with every mass set to 25 u, melted the middle of the stack at 5000 K, held it at 3200 K for 4.5 ps, cooled it to 1400 K in 9 ps and then to 100 K, and relaxed it. r²SCAN in our DFT code at 500 eV (PAW, Γ point, dipole correction) then relaxed it for up to 12 steps, towards 0.12 eV/Å. Atoms tagged 0 stayed where the potentials put them, and those tagged 2 moved as one body. The undoped stacks' and crystalline oxides' values were calculated beforehand in our DFT code, with the same PAW files. A threshold shift is the vacuum step of a blank, which is the same stack with a layer of HfO₂, less this stack's. The learned potential is poor for open 4f shells, so it melted Y in place of Dy, and only the DFT relaxation tells the two apart. There Dy is trivalent, with its 4f electrons held in the core, so their levels are left out of the gap. The learned potential is poor for open 4f shells, so it melted La in place of Pr, and only the DFT relaxation tells the two apart. There Pr is trivalent, with its 4f electrons held in the core, so their levels are left out of the gap.", "check_against_measurements": "This method missed its check: for six elements, differences between mean shifts were 0.32 V off, where 0.25 was allowed and predicting no change gives 0.44. That supports a large change's direction, and not its size. The other quantities are unchecked. Measured with Dy alone, in other stacks: about −0.25 V from a 1 nm cap, of which an unknown share reached the interface (Van Elshocht et al., Journal of Vacuum Science and Technology B 27, 209, 2009). No measured shift was compared for Pr.", "limits": "There is no silicon channel, gate metal or fixed charge, and the layer was put at the interface by hand. The potentials have no explicit long-range electrostatics. PET-MAD's energies favour large dipoles more than r²SCAN's do, so it probably exaggerates differences between layers. The slab's free faces can set its gap. The melt's height is fixed by an assumed volume for each oxide, which the added thickness mostly repeats.", "note": "This is one small glass. Its step scatters from glass to glass by 0.6 to 1.2 V, depending on the layer, so only the mean of many is a prediction. A state's shares are as our DFT code divides it among the atoms, and another division would give other shares.", "caution": "Some of these results are doubtful; see the notes after them.", "zero_of_the_shifts": "The blank only adds HfO₂ to HfO₂, which should shift nothing, yet its vacuum step lies 0.26 ± 0.05 V from that of the stack with no layer, for an unknown cause. So the zero of these shifts is unsure by about that much, and those from the blank were mostly more negative than the measured ones.", "threshold_shift_of_all_cells_V": {"mean": -0.549, "standard_error": 0.068, "cells": 128, "mean_from_the_stack_with_no_layer": -0.284}, "r2SCAN": {"vacuum_step_hafnia_less_silica_eV": -0.401, "slab_gap_eV": 4.45, "highest_filled_state_shares": {"O": 0.95, "Si": 0.0, "Hf": 0.04, "Dy": 0.0, "Pr": 0.0}, "lowest_empty_state_shares": {"O": 0.66, "Si": 0.18, "Hf": 0.03, "Dy": 0.03, "Pr": 0.11}, "threshold_shift_V": -0.995, "largest_force_left_eV_per_angstrom": 0.12, "dopants": {"Dy": {"effective_coordination_number": 5.14, "oxygen_bond_angstrom": 2.238, "share_of_its_oxygens_on_Si": 0.24, "share_of_its_oxygens_on_Hf": 0.65}, "Pr": {"effective_coordination_number": 5.05, "oxygen_bond_angstrom": 2.397, "share_of_its_oxygens_on_Si": 0.5, "share_of_its_oxygens_on_Hf": 0.5}}, "Si_O_Si_bridges": 43, "oxygens_on_one_Si": 10, "O_O_bonds": 0}, "structure_from_the_learned_potentials": {"cell_angstrom": [10.5, 10.5, 29.0], "elements": "O O Si O Si O O O O O Si Si O O O O O O O Si O O Si O O O O O Si O O O O Si O Si O Si O O Si O O O Si O O O Si O Si Si Si Si Si O O O O O O O O O Si Si Si Si O Si O Si O O O Hf O O O O O O O Hf Hf O O O O O Hf Hf O O O O O O Hf Hf O O Hf O Hf O O Hf Hf O Hf Hf O O Hf O Hf O O Hf O O O O O O Hf O Hf O O Hf O O O Hf O Hf Hf O O Hf Hf O O O Dy O Pr O O Pr Dy O O Pr O O O Dy O Dy Pr O", "tags": "11101100100001111100010011001010101110101001101101000000001100000111111121221212111222211121221111211111122112211222122221212222112211121122211211111111111111111111", "positions_angstrom": [[2.656, 3.529, 11.75], [10.235, 4.631, 9.383], [1.306, 0.725, 9.246], [2.556, 7.418, 8.566], [3.223, 1.997, 11.584], [9.535, 5.461, 14.206], [2.048, 0.667, 7.739], [3.734, 3.728, 5.806], [1.292, 9.64, 9.677], [0.396, 8.59, 7.522], [4.088, 7.032, 8.216], [5.14, 9.681, 6.687], [4.251, 5.845, 7.129], [4.835, 2.05, 11.196], [5.008, 8.031, 11.95], [8.004, 4.115, 12.428], [0.255, 7.26, 9.777], [0.831, 5.474, 11.592], [7.866, 5.01, 7.417], [4.957, 4.532, 6.49], [5.914, 10.472, 7.889], [8.315, 10.422, 9.008], [1.022, 4.642, 8.38], [4.654, 8.32, 7.426], [6.404, 2.045, 13.386], [7.624, 8.442, 12.542], [7.579, 8.41, 7.718], [7.849, 2.363, 8.156], [8.946, 3.985, 13.751], [9.134, 9.117, 5.645], [5.907, 10.416, 12.139], [1.551, 3.405, 7.468], [7.187, 4.258, 9.813], [1.189, 8.236, 8.87], [6.509, 8.898, 10.08], [10.229, 5.898, 10.446], [6.1, 8.713, 15.203], [7.139, 3.821, 8.236], [3.415, 5.987, 11.64], [9.204, 5.132, 5.274], [2.297, 4.939, 11.088], [6.347, 9.361, 5.612], [3.873, 10.435, 6.014], [2.257, 4.894, 9.448], [6.385, 8.928, 11.693], [7.524, 7.031, 5.53], [6.126, 5.734, 11.664], [2.328, 1.416, 10.32], [2.306, 0.413, 6.156], [7.579, 1.638, 10.791], [7.704, 5.474, 5.868], [7.001, 9.549, 8.712], [0.225, 5.644, 5.661], [2.143, 3.384, 5.926], [7.676, 8.526, 6.092], [5.615, 3.677, 7.707], [6.231, 4.824, 5.462], [2.024, 1.841, 5.422], [4.872, 6.678, 9.574], [10.263, 1.45, 9.391], [0.423, 7.21, 5.205], [0.58, 5.734, 7.255], [1.295, 9.807, 5.49], [1.266, 4.502, 5.097], [0.193, 8.676, 5.93], [4.844, 6.6, 11.191], [7.502, 5.028, 11.19], [8.551, 1.45, 9.397], [8.728, 6.088, 10.981], [5.871, 7.608, 16.344], [4.468, 6.799, 16.226], [6.265, 1.522, 11.866], [9.175, 6.914, 22.068], [3.898, 1.373, 16.046], [7.425, 9.667, 23.842], [5.678, 8.378, 23.462], [2.125, 0.198, 18.157], [2.179, 4.394, 21.879], [3.863, 0.346, 20.172], [3.929, 1.984, 23.901], [0.432, 8.308, 20.057], [5.82, 5.532, 18.374], [0.958, 4.154, 15.784], [9.181, 3.135, 23.467], [0.427, 0.55, 22.368], [5.683, 4.386, 21.882], [0.431, 1.984, 23.896], [5.584, 2.811, 17.968], [0.423, 3.003, 19.945], [7.504, 2.999, 19.682], [9.176, 8.379, 23.461], [9.17, 9.493, 19.761], [3.922, 9.668, 23.836], [7.426, 7.226, 23.889], [9.162, 5.53, 18.212], [9.167, 0.427, 18.236], [3.95, 2.976, 19.87], [7.363, 8.271, 20.006], [7.427, 5.795, 22.362], [7.283, 1.443, 18.322], [7.409, 0.287, 20.182], [3.906, 5.442, 20.239], [5.656, 9.438, 19.787], [2.199, 2.757, 18.098], [0.468, 1.628, 18.388], [3.924, 7.228, 23.888], [3.927, 4.423, 23.834], [2.209, 4.135, 19.713], [9.724, 4.792, 16.306], [0.422, 9.669, 23.833], [3.925, 5.797, 22.362], [7.489, 6.811, 18.607], [7.546, 5.515, 20.242], [7.431, 1.982, 23.903], [3.928, 0.55, 22.374], [0.429, 4.425, 23.83], [2.163, 9.436, 19.767], [5.681, 9.637, 21.884], [2.178, 6.916, 22.064], [5.681, 3.132, 23.469], [2.18, 1.664, 22.08], [5.609, 0.273, 18.29], [5.677, 6.91, 22.072], [9.54, 3.087, 17.726], [2.174, 9.64, 21.878], [9.179, 4.389, 21.879], [2.18, 3.136, 23.464], [5.68, 1.661, 22.087], [3.881, 1.538, 18.358], [8.159, 3.744, 15.223], [9.178, 1.665, 22.083], [7.428, 0.547, 22.375], [0.398, 5.544, 20.185], [0.43, 0.333, 20.154], [5.849, 8.135, 17.939], [2.176, 8.38, 23.458], [0.634, 1.192, 16.235], [5.682, 4.107, 19.732], [0.426, 5.799, 22.357], [7.432, 4.423, 23.837], [9.171, 9.64, 21.882], [9.222, 4.123, 19.737], [0.41, 6.879, 18.571], [0.427, 7.229, 23.884], [9.653, 9.603, 15.125], [1.975, 8.125, 18.034], [2.161, 2.468, 15.038], [2.086, 5.509, 18.185], [4.328, 10.123, 14.399], [2.562, 8.881, 14.989], [9.92, 2.695, 13.732], [2.388, 6.003, 15.408], [3.917, 6.761, 18.479], [3.936, 8.346, 19.921], [7.277, 6.733, 16.392], [8.505, 7.798, 14.517], [3.015, 1.326, 13.06], [7.256, 1.398, 16.327], [9.19, 8.088, 18.25], [1.057, 9.438, 16.328], [3.6, 4.106, 15.029], [9.134, 1.26, 15.294], [5.739, 3.101, 15.497], [0.181, 6.688, 16.401]]}, "structure_after_r2SCAN": {"cell_angstrom": [10.5, 10.5, 29.0], "elements": "O O Si O Si O O O O O Si Si O O O O O O O Si O O Si O O O O O Si O O O O Si O Si O Si O O Si O O O Si O O O Si O Si Si Si Si Si O O O O O O O O O Si Si Si Si O Si O Si O O O Hf O O O O O O O Hf Hf O O O O O Hf Hf O O O O O O Hf Hf O O Hf O Hf O O Hf Hf O Hf Hf O O Hf O Hf O O Hf O O O O O O Hf O Hf O O Hf O O O Hf O Hf Hf O O Hf Hf O O O Dy O Pr O O Pr Dy O O Pr O O O Dy O Dy Pr O", "tags": "11101100100001111100010011001010101110101001101101000000001100000111111121221212111222211121221111211111122112211222122221212222112211121122211211111111111111111111", "positions_angstrom": [[2.788, 3.559, 11.658], [10.231, 4.604, 9.364], [1.305, 0.72, 9.223], [2.556, 7.418, 8.566], [3.322, 2.021, 11.413], [9.706, 5.565, 13.731], [2.048, 0.667, 7.739], [3.734, 3.728, 5.806], [1.299, 9.642, 9.672], [0.396, 8.59, 7.522], [4.088, 7.032, 8.216], [5.14, 9.681, 6.687], [4.251, 5.845, 7.129], [4.898, 2.027, 10.908], [5.073, 8.052, 11.961], [7.958, 4.106, 12.281], [0.259, 7.256, 9.768], [0.841, 5.447, 11.534], [7.866, 5.01, 7.417], [4.957, 4.532, 6.49], [5.914, 10.472, 7.889], [8.313, 10.402, 9.039], [1.022, 4.642, 8.38], [4.654, 8.32, 7.426], [6.35, 2.081, 13.157], [7.812, 8.453, 12.174], [7.579, 8.41, 7.718], [7.849, 2.363, 8.156], [9.133, 4.055, 13.396], [9.134, 9.117, 5.645], [6.002, 10.43, 11.966], [1.551, 3.405, 7.468], [7.112, 4.293, 9.773], [1.189, 8.236, 8.87], [6.373, 8.835, 9.966], [10.223, 5.886, 10.409], [6.524, 8.857, 14.717], [7.139, 3.821, 8.236], [3.376, 6.063, 11.677], [9.204, 5.132, 5.274], [2.322, 4.961, 11.052], [6.347, 9.361, 5.612], [3.873, 10.435, 6.014], [2.272, 4.922, 9.416], [6.445, 8.916, 11.572], [7.524, 7.031, 5.53], [6.094, 5.74, 11.658], [2.328, 1.458, 10.242], [2.306, 0.413, 6.156], [7.659, 1.691, 10.721], [7.704, 5.474, 5.868], [7.001, 9.549, 8.712], [0.225, 5.644, 5.661], [2.143, 3.384, 5.926], [7.676, 8.526, 6.092], [5.615, 3.677, 7.707], [6.231, 4.824, 5.462], [2.024, 1.841, 5.422], [4.832, 6.657, 9.588], [10.276, 1.44, 9.324], [0.423, 7.21, 5.205], [0.58, 5.734, 7.255], [1.295, 9.807, 5.49], [1.266, 4.502, 5.097], [0.193, 8.676, 5.93], [4.83, 6.634, 11.204], [7.461, 5.076, 11.115], [8.587, 1.445, 9.352], [8.707, 6.101, 10.883], [6.271, 7.707, 15.799], [4.872, 6.924, 15.643], [6.294, 1.548, 11.664], [9.58, 6.981, 21.467], [4.353, 1.516, 15.663], [7.83, 9.734, 23.241], [6.083, 8.445, 22.861], [2.539, 0.275, 17.596], [2.584, 4.461, 21.278], [4.265, 0.402, 19.603], [4.334, 2.051, 23.3], [0.83, 8.38, 19.479], [6.227, 5.587, 17.764], [1.331, 4.339, 15.103], [9.586, 3.202, 22.865], [0.832, 0.617, 21.767], [6.088, 4.453, 21.281], [0.836, 2.051, 23.294], [5.999, 2.868, 17.488], [0.856, 3.074, 19.388], [7.946, 3.082, 19.089], [9.581, 8.446, 22.86], [9.575, 9.579, 19.165], [4.327, 9.735, 23.235], [7.831, 7.294, 23.288], [9.576, 5.647, 17.655], [9.581, 0.533, 17.646], [4.326, 3.057, 19.309], [7.774, 8.337, 19.433], [7.832, 5.862, 21.761], [7.657, 1.496, 17.777], [7.812, 0.345, 19.59], [4.309, 5.517, 19.627], [6.056, 9.485, 19.208], [2.608, 2.856, 17.463], [0.885, 1.701, 17.832], [4.329, 7.296, 23.287], [4.332, 4.491, 23.233], [2.61, 4.221, 19.107], [10.139, 4.924, 15.777], [0.828, 9.736, 23.232], [4.33, 5.864, 21.761], [7.895, 6.887, 18.041], [7.939, 5.582, 19.644], [7.836, 2.049, 23.302], [4.333, 0.617, 21.773], [0.834, 4.492, 23.229], [2.578, 9.497, 19.187], [6.086, 9.704, 21.283], [2.583, 6.984, 21.463], [6.086, 3.199, 22.868], [2.585, 1.731, 21.479], [5.986, 0.32, 17.716], [6.082, 6.978, 21.471], [10.045, 3.222, 17.159], [2.58, 9.707, 21.277], [9.584, 4.456, 21.278], [2.585, 3.203, 22.863], [6.085, 1.728, 21.486], [4.281, 1.602, 17.832], [8.499, 3.842, 14.918], [9.583, 1.732, 21.481], [7.834, 0.614, 21.774], [0.818, 5.62, 19.59], [0.833, 0.399, 19.565], [6.241, 8.197, 17.393], [2.581, 8.448, 22.857], [1.046, 1.257, 15.717], [6.092, 4.191, 19.152], [0.831, 5.866, 21.756], [7.837, 4.49, 23.236], [9.576, 9.707, 21.281], [9.651, 4.196, 19.149], [0.821, 6.976, 18.002], [0.832, 7.296, 23.283], [10.045, 9.722, 14.577], [2.396, 8.199, 17.477], [2.618, 2.629, 14.752], [2.466, 5.599, 17.564], [4.678, 10.262, 14.138], [2.911, 8.872, 14.531], [10.078, 2.776, 13.219], [2.789, 6.204, 14.813], [4.31, 6.835, 17.886], [4.34, 8.403, 19.343], [7.662, 6.817, 15.833], [8.881, 7.894, 14.08], [3.213, 1.332, 12.868], [7.641, 1.457, 15.815], [9.592, 8.192, 17.659], [1.381, 9.481, 15.802], [4.043, 4.269, 14.628], [9.538, 1.335, 14.84], [6.106, 3.303, 15.129], [0.57, 6.869, 15.804]]}, "notes_on_the_results": {"known_limit": "Where our DFT code holds a lanthanide's 4f shell in the core, it uses pslibrary's PAW files with an added f projector. That projector was set by agreement with VASP, so a repeat in VASP isn't wholly independent. "}, "run_times": ["melt and quench of 2 cells with the learned potential PET-MAD, 64 runs (164 atoms): 3,172 to 6,674 s each on 4 vCPUs (AMD EPYC, Intel Xeon).", "r²SCAN relaxation in our DFT code, 128 runs (164 atoms): 151 to 1,107 s each on 16 vCPUs (AMD EPYC, Intel Xeon).", "HSE06 single point in our DFT code, 4 runs (164 atoms): 592 to 872 s each on 16 vCPUs (AMD EPYC, Intel Xeon)."]}